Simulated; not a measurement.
{"subject": "Diffusion of one Cu adatom on bare Ge(100), with buckled dimers (p(2×2))", "series": ["Adatoms on bare Ge(100), with buckled dimers (p(2×2)), in which the adatom changes", "Cu adatoms on bare faces of compounds and semiconductors, in which the substrate changes"], "substrate": "The cell has Ge₅₆H₁₆ and one adatom, in 11.31 × 11.31 Å at 90°, and is 25.2 Å high. The slab was cut from the bulk crystal, with 7 atomic layers and an H-capped back. The lowest 2 layers and their H are held. Its lattice constants are r²SCAN+rVV10's. The p(2×2) buckling stands in for the real face's closely related c(4×2). The clean slab was relaxed in each semilocal method, also from one random shake, after which it distorted by up to 0.13 Å in PBEsol (which lowers the cell by 0.02 eV). Each method keeps its own lowest structure, and the others' began from r²SCAN+rVV10's.", "method": {"r²SCAN+rVV10": "Plane-wave PAW in the DFT code, with a cutoff of 510 eV (the middle of a smooth one), 2 × 2 k-points shifted off Γ, Gaussian smearing of 0.01 eV extrapolated to zero, and a dipole correction. Spin is collinear, with a free moment. Each site and saddle is converged to 0.03 eV/Å on DFT's own forces, and each saddle's DFT curvature along its path is negative or nearly zero, unless a doubt says otherwise. Forces had an SCF tolerance of 1e-6 eV an atom, which is looser than the default. Each energy had the default, and the program's search for lower electronic states.", "rev-vdW-DF2": "Converged in the same way in the same cell, with a cutoff of 510 eV. r²SCAN+rVV10's points didn't give its barriers, so it had a search of its own, from those paths.", "PBEsol": "Converged in the same way in the same cell, with a cutoff of 510 eV. r²SCAN+rVV10's points didn't give its barriers, so it had a search of its own, from those paths.", "HSE06+D3(BJ)": "Single points on r²SCAN+rVV10's structures, at 510 eV, with the search for lower electronic states. D3 has its published weights, under which its coefficients can jump along a path, so the barriers are HSE06's without it. Only each route's highest saddle was repeated.", "search": "The learned potential PET-MAD-S v1.6.0, corrected to this case's 133 r²SCAN+rVV10 points, proposed the structures. From 19 unlike places it found 7 sites and traced 15 paths between sites. Exchange with the surface's atoms isn't covered. Every energy here is DFT's, but which sites a saddle joins, and the stability of each point in other directions, rest on that corrected potential. Its last rounds also let routes stop at minima beneath the surface that lie above the lowest site, and those then count among its sites.", "left_out": "The energies have no zero-point or thermal part, and no spin–orbit coupling. The cell is neutral, and the surface has no defects but those named."}, "known_errors": ["Against 87 measured barriers on flat faces, mostly of metals, r²SCAN+rVV10's median error is 26% (0.08 eV), more often too high than too low, which misses our mark of 20%. Between cases that share an adatom or a substrate and differ by over 0.1 eV, it has the right order in 169 of 186 pairs, with a mean error of 47% of the mean difference. The measurements have errors too, and those of different laboratories sometimes differ severalfold. Only 9 of them aren't on metals (Ge(001), Si(001), TiO2(110), graphene), and there the median error is 31% (0.09 eV), or 26% in PBEsol.", "Against 26 measured adsorption energies of metal atoms, nearly all on metals, r²SCAN+rVV10's median error is 26% (0.53 eV; always guessing the measured median gives 15%), and it binds too strongly in 21. That misses our mark of 10%.", "A harder search from other starts, begun on another potential, was made for 19 random cases of this sort (4 slower ones, on the less symmetric faces above all, had not ended, and may do worse). It changed 1 of 18 barriers by over 0.03 eV (+0.12 eV), and 3 more had a value in only one of the searches. Rearranged structures are only met by chance, and it met one over 0.1 eV below the usual search's lowest in 4 of those cases. In one its lowest site was 0.1 eV (3%) lower.", "Thicker or wider slabs of this sort weren't tried with an adatom."], "meanings": "An adsorption energy is from the clean slab and the free atom, and is negative where the atom binds. A barrier for hopping is the highest saddle on the lowest route that was found from the adatom's lowest site to a copy of it, less that site's energy. A structure counts as rearranged, and not as a site, if an atom of the slab has left its place, or if the adatom lies over 2 Å below where it would touch the slab from above (by covalent radii).", "doubts": ["Some of these results are doubtful; see the notes after them."], "energies_eV": {"barrier for hopping, in the easiest direction": {"r²SCAN+rVV10": 0.253, "PBEsol": 0.608, "HSE06": 0.316}, "barrier for hopping, in any other direction": {"r²SCAN+rVV10": 0.499, "HSE06": 0.565}, "adsorption energy": {"r²SCAN+rVV10": -2.815, "rev-vdW-DF2": -2.5, "PBEsol": -2.998, "HSE06+D3(BJ)": -2.288}, "adsorption energy in the rearranged structure": {"r²SCAN+rVV10": -3.446}}, "not_found": ["rev-vdW-DF2 has no barrier for hopping in the easiest direction, as its search ended with no route whose site and highest saddle it had both matched to converged ones.", "PBEsol has no barrier for hopping in any other direction, as its search was stopped before it had converged both the site and the saddle."], "agreement_between_methods": ["The barrier for hopping spans 0.355 eV among these 3 methods, or 90% of their mean size.", "The adsorption energy spans 0.710 eV among these 4 methods, or 27% of their mean size.", "They agree on the sign of each energy that more than one of them gives."], "routes_in_r²SCAN+rVV10": {"barrier for hopping, in the easiest direction": "The route runs along the dimer rows. On the corrected potential the route has 5 moves, of 2.7, 2.2, 2.2, 2.2 and 1.8 Å, and advances by (5.7, 5.7) Å.", "barrier for hopping, in any other direction": "The route runs across the dimer rows. On the corrected potential the route has 5 moves, of 2.9, 2.7, 2.9, 1.8 and 1.8 Å, and advances by (-5.7, 5.7) Å."}, "sites_and_saddles_in_r²SCAN+rVV10": {"lowest site": {"nearest_neighbours_A": "1 Ge at 2.31, 1 Ge at 2.33, 1 Ge at 2.39", "height_over_the_clean_slab's_outermost_atom_A": 0.58, "most_displaced_atom_of_the_slab": "Ge, by 0.40 Å", "adatom's_Bader_charge_e": 0.09, "adatom's_Hirshfeld_moment_muB": 0.22, "cell's_moment_muB": 1.0, "highest_filled_and_lowest_empty_level_at_the_sampled_k_points_from_the_vacuum_eV": {"r²SCAN+rVV10": [-4.89, -4.52], "HSE06+D3(BJ)": [-4.95, -4.28]}, "atoms_around_the_adatom_A": "Cu 0.00 0.00 0.00; Ge -0.88 -1.87 -1.01; Ge 1.87 1.16 -0.77; Ge 0.08 0.21 -2.38; Ge 3.48 -0.59 -1.45; Ge 0.87 -3.69 -0.50"}, "saddle of the hop in the easiest direction": {"energy_over_the_lowest_site_eV": 0.253, "nearest_neighbours_A": "1 Ge at 2.27, 1 Ge at 2.31", "height_over_the_clean_slab's_outermost_atom_A": 0.76, "most_displaced_atom_of_the_slab": "Ge, by 0.88 Å", "adatom's_Bader_charge_e": 0.05, "adatom's_Hirshfeld_moment_muB": 0.09, "cell's_moment_muB": 1.0, "highest_filled_and_lowest_empty_level_at_the_sampled_k_points_from_the_vacuum_eV": {"r²SCAN+rVV10": [-4.85, -4.45], "HSE06+D3(BJ)": [-4.91, -4.24]}, "adatom's_rough_share_of_the_motion_along_the_path": 0.89, "atoms_around_the_adatom_A": "Cu 0.00 0.00 0.00; Ge 1.89 -0.43 -1.18; Ge -0.71 2.07 -0.73; Ge -1.15 -2.83 -0.82; Ge 0.54 -2.00 -2.48; Ge -2.09 0.89 -2.43; Ge -2.92 -1.25 -1.65; Ge -0.76 -0.55 -3.97"}, "saddle of the hop in another direction": {"energy_over_the_lowest_site_eV": 0.499, "nearest_neighbours_A": "3 Ge at 2.35", "height_over_the_clean_slab's_outermost_atom_A": -0.77, "most_displaced_atom_of_the_slab": "Ge, by 0.17 Å", "adatom's_Bader_charge_e": 0.2, "adatom's_Hirshfeld_moment_muB": 0.0, "adatom's_rough_share_of_the_motion_along_the_path": 0.87, "atoms_around_the_adatom_A": "Cu 0.00 0.00 0.00; Ge 0.00 0.00 -2.35; Ge 1.63 -1.46 -0.87; Ge -1.63 1.46 -0.87; Ge -3.29 0.43 0.79; Ge 3.29 -0.44 0.79; Ge -0.70 3.57 -0.07; Ge 0.70 -3.57 -0.07"}, "other site 1": {"energy_over_the_lowest_site_eV": 0.027, "nearest_neighbours_A": "2 Ge at 2.45, 2 Ge at 2.56, 2 Ge at 2.79", "height_over_the_clean_slab's_outermost_atom_A": 0.3, "most_displaced_atom_of_the_slab": "Ge, by 0.10 Å", "adatom's_Bader_charge_e": 0.16, "adatom's_Hirshfeld_moment_muB": 0.0, "atoms_around_the_adatom_A": "Cu 0.00 0.00 0.00; Ge -0.39 -2.40 -0.33; Ge 0.38 2.40 -0.33; Ge -2.14 -0.68 -1.21; Ge 2.14 0.69 -1.22; Ge 1.28 -1.44 -2.01; Ge -1.28 1.45 -2.01; Ge 0.00 0.00 -3.56"}, "other site 2": {"energy_over_the_lowest_site_eV": 0.074, "nearest_neighbours_A": "1 Ge at 2.36, 1 Ge at 2.41", "height_over_the_clean_slab's_outermost_atom_A": 0.55, "most_displaced_atom_of_the_slab": "Ge, by 0.99 Å, with its neighbours 1 Cu at 2.36, 2 Ge at 2.46 Å", "adatom's_Bader_charge_e": 0.13, "adatom's_Hirshfeld_moment_muB": 0.01, "cell's_moment_muB": 1.0, "highest_filled_and_lowest_empty_level_at_the_sampled_k_points_from_the_vacuum_eV": {"r²SCAN+rVV10": [-4.92, -4.46]}, "atoms_around_the_adatom_A": "Cu 0.00 0.00 0.00; Ge 1.56 -1.56 -0.86; Ge -1.63 1.63 -0.71; Ge -0.04 2.78 -2.24; Ge -2.78 0.04 -2.24; Ge 0.05 -2.98 -2.19; Ge 2.98 -0.05 -2.19; Ge -1.38 -1.50 -3.54; Ge 1.50 1.38 -3.54"}, "other site 3": {"energy_over_the_lowest_site_eV": 0.122, "nearest_neighbours_A": "1 Ge at 2.25, 1 Ge at 2.26", "height_over_the_clean_slab's_outermost_atom_A": 1.07, "most_displaced_atom_of_the_slab": "Ge, by 0.94 Å, with its neighbours 1 Cu at 2.25, 2 Ge at 2.45 Å", "adatom's_Bader_charge_e": 0.01, "adatom's_Hirshfeld_moment_muB": 0.08, "cell's_moment_muB": 1.0, "highest_filled_and_lowest_empty_level_at_the_sampled_k_points_from_the_vacuum_eV": {"r²SCAN+rVV10": [-4.74, -4.4]}, "atoms_around_the_adatom_A": "Cu 0.00 0.00 0.00; Ge -1.23 1.23 -1.43; Ge 1.38 -1.38 -1.14; Ge -2.79 -0.16 -2.70; Ge 0.17 2.79 -2.70; Ge 0.09 -2.80 -2.71; Ge 2.80 -0.09 -2.71"}, "rearranged structure": {"energy_over_the_lowest_site_eV": -0.631, "place": "beneath the surface", "nearest_neighbours_A": "2 Ge at 2.44, 3 Ge at 2.46, 1 Ge at 2.47, 1 Ge at 2.58", "height_over_the_clean_slab's_outermost_atom_A": -2.21, "most_displaced_atom_of_the_slab": "Ge, by 0.43 Å", "adatom's_Bader_charge_e": -0.01, "adatom's_Hirshfeld_moment_muB": 0.07, "cell's_moment_muB": 1.0, "highest_filled_and_lowest_empty_level_at_the_sampled_k_points_from_the_vacuum_eV": {"r²SCAN+rVV10": [-4.81, -4.52]}, "atoms_around_the_adatom_A": "Cu 0.00 0.00 0.00; Ge 0.97 2.02 -0.96; Ge -2.02 -0.97 -0.95; Ge 0.51 -0.51 2.35; Ge -0.43 -2.32 0.72; Ge 2.32 0.43 0.72; Ge -0.46 0.46 -2.38; Ge -1.33 1.33 1.77; Ge -3.32 0.37 0.66; Ge -0.37 3.32 0.65; Ge 0.98 -0.98 -3.70; Ge 3.79 -0.94 -0.74; Ge 0.94 -3.79 -0.74; Ge 2.36 -2.36 -2.19"}}, "in_the_other_searches": {"rev-vdW-DF2": {"lowest site": {"nearest_neighbours_A": "1 Ge at 2.38, 1 Ge at 2.45", "size_of_the_adatom's_moment_muB": 0.0}}, "PBEsol": {"lowest site": {"nearest_neighbours_A": "2 Ge at 2.45, 1 Ge at 2.52, 1 Ge at 2.53, 2 Ge at 2.70", "size_of_the_adatom's_moment_muB": 0.0}, "saddle of the easiest hop": {"nearest_neighbours_A": "2 Ge at 2.27", "size_of_the_adatom's_moment_muB": 0.0}}}, "clean_surface": {"band_edges_on_a_Γ_centred_2x2_mesh_from_the_vacuum_eV": {"r²SCAN+rVV10": [-4.95, -4.65], "HSE06+D3(BJ)": [-5.05, -4.41]}, "the_same_at_the_k_points_of_the_adatom's_runs,_which_can_miss_the_edges": {"r²SCAN+rVV10": [-5.0, -4.58], "HSE06+D3(BJ)": [-5.1, -4.34]}}, "free_atom": {"moment_muB": {"r²SCAN+rVV10": 1.0, "rev-vdW-DF2": 1.0, "PBEsol": 1.0, "HSE06+D3(BJ)": 1.0}}, "notes_on_the_results": {"doubts": ["The search in PBEsol ended with a site or path that DFT hadn't converged and that might change a barrier.", "The search in rev-vdW-DF2 and PBEsol stopped at its limit of paths or time, with rival routes untraced, so a barrier may be too high, and the direction that is called the easiest is only the easiest that was found.", "PBEsol converged on a lower saddle than the one given, which the search's last paths don't include, so it may have missed a lower route.", "The search met a structure in which the atom has gone beneath the surface, or displaced or reacted with its atoms, and which is 0.63 eV lower in r²SCAN+rVV10, 0.58 eV lower in rev-vdW-DF2 and 0.59 eV lower in PBEsol. So any barriers are those of a metastable adatom, and the barrier to that structure, which wasn't calculated, may be lower.", "In r²SCAN+rVV10 and PBEsol a path between sites that is lower than the hop leads down into a rearranged structure, on the corrected potential. It wasn't counted as a hop, so the atom may well sink or react before it hops, and no rates are given.", "In r²SCAN+rVV10 the saddle of the hop in another direction and other site 1 have partly filled or nearly touching levels, so the energy and moment there may depend on the cell and the k-mesh, and no polaron was sought.", "In HSE06+D3(BJ) the saddle of the hop in another direction has partly filled or nearly touching levels, so the energy and moment there may depend on the cell and the k-mesh, and no polaron was sought."]}, "run_times": ["r²SCAN+rVV10 relaxation of a clean slab (72 atoms): 146 s on 16 vCPUs (AMD EPYC).", "search for sites and paths on the learned potential PET-MAD-S v1.6.0 (73 atoms): 391 s on 8 vCPUs (AMD EPYC).", "r²SCAN+rVV10 single points that steer the search in the DFT code, 31 runs (73 atoms): 61 to 501 s each on 16 vCPUs (AMD EPYC, Intel Xeon, Intel Xeon 6975P-C).", "search for sites and paths on the learned potential PET-MAD-S v1.6.0, corrected to the DFT points so far, 16 runs (73 atoms): 394 to 9,461 s each on 8 vCPUs (AMD EPYC, Intel Xeon).", "r²SCAN+rVV10 points that settle a minimum, and its search for lower states, in the DFT code, 6 runs (73 atoms): 396 to 883 s each on 16 vCPUs (AMD EPYC, Intel Xeon).", "r²SCAN+rVV10 points that settle a saddle, and its search for lower states, in the DFT code, 10 runs (73 atoms): 200 to 1,974 s each on 16 vCPUs (AMD EPYC, Intel Xeon).", "search for sites and paths on the learned potential PET-MAD-S v1.6.0, corrected to the DFT points so far, 22 runs (73 atoms): 481 to 14,192 s each on 16 vCPUs (AMD EPYC, Intel Xeon).", "r²SCAN+rVV10 single point of a clean slab, with the search for lower states, in the DFT code (72 atoms): 133 s on 16 vCPUs (AMD EPYC).", "r²SCAN+rVV10 states of a free atom in the DFT code (1 atoms): 30 s on 8 vCPUs (AMD EPYC).", "r²SCAN+rVV10 single point of a clean slab, for its band edges, in the DFT code (72 atoms): 8 s on one H100.", "r²SCAN+rVV10 single points for the adatom's vibrations in the DFT code, 3 runs (73 atoms): 156 to 598 s each on 16 vCPUs (AMD EPYC, Intel Xeon).", "rev-vdW-DF2 relaxation of a clean slab, 2 runs (72 atoms): 37 to 147 s each on 16 vCPUs (AMD EPYC).", "rev-vdW-DF2 single point of a clean slab, with the search for lower states, in the DFT code (72 atoms): 95 s on 16 vCPUs (AMD EPYC).", "rev-vdW-DF2 states of a free atom in the DFT code (1 atoms): 20 s on 8 vCPUs (AMD EPYC).", "rev-vdW-DF2 points that settle a saddle, and its search for lower states, in the DFT code, 15 runs (73 atoms): 189 to 2,772 s each on 16 vCPUs (AMD EPYC, AMD EPYC 9755, Intel Xeon, Intel Xeon 6975P-C).", "rev-vdW-DF2 points that settle a minimum, and its search for lower states, in the DFT code, 6 runs (73 atoms): 309 to 828 s each on 16 vCPUs (AMD EPYC, AMD EPYC 9755, Intel Xeon).", "rev-vdW-DF2 single points that steer the search in the DFT code, 30 runs (73 atoms): 56 to 208 s each on 16 vCPUs (AMD EPYC, AMD EPYC 9755, Intel Xeon, Intel Xeon 6975P-C).", "rev-vdW-DF2 single points that steer the search in the DFT code, 97 runs (73 atoms): 10 to 29 s each on one H100.", "rev-vdW-DF2 points that settle a minimum, and its search for lower states, in the DFT code, 4 runs (73 atoms): 40 to 69 s each on one H100.", "rev-vdW-DF2 points that settle a saddle, and its search for lower states, in the DFT code, 35 runs (73 atoms): 39 to 244 s each on one H100.", "PBEsol relaxation of a clean slab, 2 runs (72 atoms): 24 to 127 s each on 16 vCPUs (AMD EPYC).", "PBEsol single point of a clean slab, with the search for lower states, in the DFT code (72 atoms): 81 s on 16 vCPUs (AMD EPYC).", "PBEsol states of a free atom in the DFT code (1 atoms): 11 s on 8 vCPUs (AMD EPYC).", "PBEsol points that settle a saddle, and its search for lower states, in the DFT code, 15 runs (73 atoms): 223 to 1,631 s each on 16 vCPUs (AMD EPYC, AMD EPYC 9755, Intel Xeon, Intel Xeon 6975P-C, Intel Xeon Platinum 8375C).", "PBEsol points that settle a minimum, and its search for lower states, in the DFT code, 6 runs (73 atoms): 356 to 615 s each on 16 vCPUs (AMD EPYC, AMD EPYC 9755, Intel Xeon 6975P-C, Intel Xeon Platinum 8488C).", "PBEsol single points that steer the search in the DFT code, 30 runs (73 atoms): 47 to 369 s each on 16 vCPUs (AMD EPYC 9755, Intel Xeon 6975P-C, Intel Xeon Platinum 8375C).", "PBEsol single points that steer the search in the DFT code, 83 runs (73 atoms): 9 to 27 s each on one H100.", "PBEsol points that settle a saddle, and its search for lower states, in the DFT code, 35 runs (73 atoms): 24 to 114 s each on one H100.", "PBEsol points that settle a minimum, and its search for lower states, in the DFT code, 4 runs (73 atoms): 31 to 59 s each on one H100.", "HSE06+D3(BJ) single point of a clean slab, with the search for lower states, in the DFT code (72 atoms): 41 s on one H200.", "HSE06+D3(BJ) states of a free atom in the DFT code (1 atoms): 29 s on 8 vCPUs (AMD EPYC).", "HSE06+D3(BJ) single point of a clean slab, for its band edges, in the DFT code (72 atoms): 12 s on one H200.", "HSE06+D3(BJ) single points, with the search for lower states, in the DFT code (73 atoms): 132 s on one H100.", "r²SCAN+rVV10 points that settle a minimum, and its search for lower states, in the DFT code (73 atoms): 30 s on one H100."]}